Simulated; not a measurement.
{"formula": "Ca2TaN3", "space_group": "Cmc2_1", "property": "phonon spectrum", "method": {"name": "harmonic phonons by finite displacements in r²SCAN", "program": "The DFT code for the forces and phonopy 4.13 for the interpolation, with our own scripts for the force constants and sums", "known_error": "In our tests of r²SCAN on insulators without moments, the highest optical frequency at Γ, without any longitudinal shift, was typically 1.3% from the measured one (91 crystals) and the entropy at 298 K 1.2% (62), with nine in ten within about 6 and 4%, but one soft polar mode was 30% too low."}, "notes": ["The force constants are from frozen waves at 6 distinct wavevectors, on a superlattice that is at least 10 Å across.", "The LO–TO splitting is from Born charges and ε∞ found by perturbation theory with r²SCAN.", "The sums over the modes are given whether or not the crystal survives to each temperature, and leave out anharmonicity and thermal expansion.", "An instability between the calculated wavevectors could be missed, as could a weak one to a uniform strain.", "The Debye temperature is that of a Debye spectrum with the same mean frequency, and can lie far from the usual one, which rests on the sound waves.", "The dispersion's lines are in the reciprocal axes of the conventional cell, and run from Γ up to the wave that doubles the primitive cell. A point with * is interpolated, which is least sure for the lowest branches, and can make a real mode imaginary. At ζ = 0 the longitudinal modes have their shift for that direction.", "Wavevectors q are in the reciprocal axes of the conventional cell.", "The values leave out spin–orbit coupling.", "The remaining notes are on the crystal's structure and ground state.", "The gap in r²SCAN is typically 20 to 30% too narrow, by our tests.", "With spin–orbit coupling a gap in r²SCAN is usually too narrow, so it needn't be nearer the real one than the gap without."], "values": {"has_imaginary_modes": false, "highest_frequency_cm-1": 858, "optical_frequencies_at_gamma_cm-1": [143, 155, 177, 181, 184, 188, 205, 220, 230, 233, 244, 248, 276, 276, 279, 304, 319, 328, 376, 388, 389, 416, 426, 437, 446, 527, 588, 655, 671, 671, 674, 813, 854], "frequencies_at_zone_boundary_cm-1": {"q = (1, 0, 0)": [47, 62, 83, 118, 124, 144, 162, 177, 213, 218, 220, 228, 232, 236, 253, 259, 261, 281, 298, 339, 345, 350, 358, 368, 429, 444, 452, 493, 532, 592, 662, 663, 671, 784, 832, 854], "q = (1/2, 1/2, 0)": [62, 89, 93, 98, 129, 142, 160, 168, 203, 207, 216, 227, 238, 247, 248, 254, 269, 281, 299, 323, 346, 366, 368, 384, 426, 440, 449, 464, 535, 595, 657, 671, 732, 735, 827, 856], "q = (1/2, 1/2, 1/2)": [83, 83, 121, 121, 143, 143, 159, 159, 167, 167, 193, 193, 218, 218, 280, 280, 288, 288, 330, 330, 353, 353, 383, 383, 437, 437, 475, 475, 572, 572, 682, 682, 690, 690, 852, 852], "q = (1, 0, 1/2)": [92, 92, 121, 121, 140, 140, 160, 160, 160, 160, 181, 181, 242, 242, 261, 261, 292, 292, 331, 331, 356, 356, 373, 373, 453, 453, 460, 460, 573, 573, 666, 666, 711, 711, 853, 853], "q = (0, 0, 1/2)": [93, 93, 109, 109, 117, 117, 140, 140, 189, 189, 232, 232, 236, 236, 268, 268, 283, 283, 306, 306, 392, 392, 410, 410, 426, 426, 452, 452, 572, 572, 665, 665, 694, 694, 849, 849]}, "dispersion_cm-1": {"(ζ, 0, 0)": {"ζ = 0": [0, 0, 0, 143, 155, 177, 181, 184, 188, 207, 220, 233, 239, 244, 248, 276, 276, 283, 304, 322, 328, 376, 389, 401, 416, 426, 437, 463, 527, 588, 655, 671, 671, 808, 813, 854], "ζ = 1/2*": [37, 52, 79, 112, 146, 157, 169, 176, 195, 212, 226, 232, 244, 248, 249, 250, 274, 282, 307, 317, 340, 365, 372, 377, 423, 438, 452, 478, 529, 589, 653, 671, 674, 794, 825, 854], "ζ = 1": [47, 62, 83, 118, 124, 144, 162, 177, 213, 218, 220, 228, 232, 236, 253, 259, 261, 281, 298, 339, 345, 350, 358, 368, 429, 444, 452, 493, 532, 592, 662, 663, 671, 784, 832, 854]}, "(0, ζ, 0)": {"ζ = 0": [0, 0, 0, 143, 155, 178, 184, 186, 188, 205, 220, 230, 233, 248, 249, 276, 279, 283, 304, 319, 328, 376, 388, 389, 426, 432, 437, 446, 527, 603, 671, 671, 674, 778, 813, 854], "ζ = 1/2*": [47, 76, 88, 102, 136, 151, 151, 182, 202, 210, 213, 227, 234, 244, 250, 262, 263, 283, 296, 334, 336, 365, 370, 380, 435, 442, 446, 460, 535, 596, 660, 671, 731, 731, 827, 857], "ζ = 1": [47, 62, 83, 118, 124, 144, 162, 177, 213, 218, 220, 228, 232, 236, 253, 259, 261, 281, 298, 339, 345, 350, 358, 368, 429, 444, 452, 493, 532, 592, 662, 663, 671, 784, 832, 854]}, "(0, 0, ζ)": {"ζ = 0": [0, 0, 0, 143, 156, 177, 181, 184, 204, 205, 220, 230, 233, 244, 250, 276, 277, 279, 304, 319, 376, 387, 388, 389, 416, 426, 437, 446, 555, 588, 655, 671, 674, 760, 820, 854], "ζ = 1/4*": [59, 62, 65, 137, 144, 147, 164, 166, 177, 198, 206, 232, 253, 253, 262, 273, 279, 279, 302, 307, 384, 389, 398, 408, 420, 434, 439, 446, 561, 582, 666, 668, 670, 734, 835, 854], "ζ = 1/2": [93, 93, 109, 109, 117, 117, 140, 140, 189, 189, 232, 232, 236, 236, 268, 268, 283, 283, 306, 306, 392, 392, 410, 410, 426, 426, 452, 452, 572, 572, 665, 665, 694, 694, 849, 849]}}, "density_of_states": {"bin_width_cm-1": 50, "percent_of_modes": [1, 7, 8, 12, 11, 11, 7, 9, 6, 5, 1, 4, 0, 8, 2, 1, 2, 3]}, "mean_frequency_cm-1": 356, "mean_frequency_by_element_cm-1": {"Ca": 228, "Ta": 182, "N": 500}, "debye_temperature_of_the_mean_frequency_K": 683, "widest_gap_cm-1": 50, "branch_groups": [{"branches": 28, "range_cm-1": [0, 493], "kinetic_energy_percent": {"Ca": 43, "N": 38, "Ta": 20}}, {"branches": 2, "range_cm-1": [527, 603], "kinetic_energy_percent": {"N": 92}}, {"branches": 6, "range_cm-1": [653, 858], "kinetic_energy_percent": {"N": 94}}], "zero_point_energy_meV_per_atom": 66.3, "vibrational_free_energy_meV_per_atom": {"50 K": 66, "100 K": 64, "200 K": 55, "298 K": 38, "600 K": -50, "1000 K": -222}, "vibrational_entropy_J_per_K_mol_atoms": {"50 K": 1.3, "100 K": 4.9, "200 K": 13.1, "298 K": 20.0, "600 K": 34.9, "1000 K": 47.1}, "isochoric_heat_capacity_J_per_K_mol_atoms": {"50 K": 2.9, "100 K": 8.1, "200 K": 15.4, "298 K": 19.1, "600 K": 23.1, "1000 K": 24.2}, "isochoric_specific_heat_at_298_K_J_per_g_K": 0.379, "mean_on_site_force_constant_N_per_m": {"Ca": 138, "Ta": 614, "N": 239}, "rms_displacement_along_one_axis_at_298_K_Å": {"Ca": 0.083, "Ta": 0.067, "N": 0.086}, "rms_displacement_along_one_axis_at_0_K_Å": {"Ca": 0.046, "Ta": 0.028, "N": 0.056}, "rms_displacement_by_axis_at_298_K_Å": {"Ca": {"a": 0.082, "b": 0.081, "c": 0.085}, "Ta": {"a": 0.066, "b": 0.059, "c": 0.075}, "N": {"a": 0.084, "b": 0.081, "c": 0.092}}}, "structure": {"cell": {"a": 11.34, "b": 6.696, "c": 5.123}, "sites": [["Ca", "8b", 0.1648, 0.1637, 0], ["Ta", "4a", 0, 0.3408, 0.4668], ["N", "4a", 0, 0.3747, 0.0876], ["N", "8b", 0.1428, 0.1914, 0.5249]], "relaxed_in": "r²SCAN", "starting_structure": "a calculated one from the Alexandria database"}, "ground_state": {"method": "r²SCAN", "program": "dft", "energy_above_hull_meV_per_atom": 0, "magnetic_order": "none"}, "notes_on_the_results": {"notes": ["The optical frequencies at Γ are without the shift of the longitudinal modes, which takes none above the highest.", "The zone's boundary is listed only where a wave doubles the cell. The softest mode there has 52% of its kinetic energy on Ca, 26% on Ta and 23% on N."]}, "run_times": {"this_property": ["r²SCAN single point, 23 runs (12 atoms, 96 k-points): 16 to 21 s each on 4 vCPUs (AMD EPYC), summing to 7.3 min.", "r²SCAN single point, 67 runs (24 atoms, 48 k-points): 12 to 17 s each on 16 vCPUs (AMD EPYC), summing to 15 min.", "r²SCAN DFPT permittivity and Born charges with their ground state (12 atoms, 48 k-points, further k-points of its own for the field's response): 10 s on 16 vCPUs (AMD EPYC).", "phonopy, phonon spectrum and thermal properties from given force constants (12 atoms): 2 s on 4 vCPUs (AMD EPYC).", "phonopy, phonon density of states from given force constants (12 atoms): 2 s on 4 vCPUs (AMD EPYC).", "phonopy, phonon dispersion from given force constants (12 atoms): 2 s on 4 vCPUs (AMD EPYC).", "Together these used 4.5 vCPU-hours."]}}